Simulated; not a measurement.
{"formula": "Sc2Mo4Ga3C3", "space_group": "C2/c", "property": "relaxed structure and formation energy", "method": {"name": "r²SCAN", "program": "dft", "known_error": "On alloys and other crystals with few anions or none in our tests, it missed measured formation enthalpies by 0.05 eV per atom and volumes by 1.5% on average. Its competing phases and elements may have used any of our builds. Put on one zero, their energies agreed within 0.13 meV per atom in nine of ten, but about one magnetic run in fifty ended in another state."}, "notes": ["A learned potential took the relaxation's first steps, and DFT finished it. No distortion of lower symmetry was looked for, except any that an order of spins or orbitals brings, so the crystal may be unstable against one.", "The hull is built from a list of measured and predicted phases of these elements, in the same method. Most of those were relaxed by a learned potential and then loosely by DFT, which in a few left the potential's cell as it was.", "In our tests the cohesive energies of 22 transition metals missed by 0.4 eV per atom on average, and a compound carries its elements' errors in proportion.", "The states at the Fermi level are averaged over about 0.1 eV.", "A label such as Mo1 counts that element's sites, in the structure's order.", "Our list of phases has no other structure of this formula, so none was compared."], "values": {"formation_energy_eV_per_atom": -0.454, "energy_above_hull_meV_per_atom": 0, "cohesive_energy_eV_per_atom": 5.62, "band_gap_eV": 0.0, "states_at_fermi_level_per_eV_per_atom": 0.46, "unenhanced_sommerfeld_coefficient_mJ_per_K2_per_mol_of_atoms": 1.08, "density_g_per_cm3": 7.09, "volume_Å3_per_atom": 14.03, "magnetic_order": "none", "dimensions_of_bonding": 3, "is_polar": false, "nearest_neighbours_Å": {"Mo–C": 2.07, "Sc–C": 2.31, "Ga–Ga": 2.72}, "neighbours": {"Sc": "3 C (2 at 2.31 and 1 at 2.34 Å), 6 Ga at 3.04 to 3.55 Å, 8 Mo at 3.07 to 3.20 Å and 1 Sc at 3.40 Å", "Mo1 and Mo2": "3 C at 2.07 to 2.13 Å, 3 Ga at 2.75 to 2.79 Å, 5 Mo at 2.81 to 3.17 Å and 4 Sc at 3.07 to 3.20 Å", "Ga1": "4 Ga (2 at 2.72 and 2 at 2.74 Å), 4 Mo (2 at 2.76 and 2 at 2.79 Å) and 4 Sc (2 at 3.11 and 2 at 3.47 Å)", "Ga2": "4 Ga (1 at 2.72 and 3 at 2.74 Å), 4 Mo (2 at 2.75, 1 at 2.76 and 1 at 2.77 Å) and 3 Sc (1 at 3.04, 1 at 3.12 and 1 at 3.43 Å)", "C1": "4 Mo at 2.07 Å and 2 Sc at 2.34 Å [CMo₄Sc₂ octahedron, angles 86 to 94°]", "C2": "4 Mo (2 at 2.07 and 2 at 2.13 Å) and 2 Sc at 2.31 Å [CMo₄Sc₂ octahedron, angles 83 to 98°]"}, "lowest_mixture_of_other_formulas": [{"formula": "Sc4Mo2Ga3C3", "space_group": "C2/c", "share_of_atoms": 0.5, "formation_energy_eV_per_atom": -0.641, "structure_is_from": "OQMD"}, {"formula": "MoC", "space_group": "P-6m2", "share_of_atoms": 0.25, "formation_energy_eV_per_atom": -0.159, "structure_is_from": "the Materials Project"}, {"formula": "MoGa2", "space_group": "Cmcm", "share_of_atoms": 0.15, "formation_energy_eV_per_atom": -0.184, "structure_is_from": "Alexandria"}, {"formula": "Mo3Ga", "space_group": "Pm-3n", "share_of_atoms": 0.1, "formation_energy_eV_per_atom": -0.187, "structure_is_from": "the Materials Project"}], "energy_above_that_mixture_meV_per_atom": -48}, "structure": {"cell": {"a": 9.338, "b": 5.416, "c": 13.716, "beta": 103.9}, "sites": [["Sc", "8f", 0.0416, 0.081, 0.8904], ["Mo", "8f", 0.1113, 0.4075, 0.0796], ["Mo", "8f", 0.2266, 0.4217, 0.4206], ["Ga", "4e", 0, 0.4594, 0.25], ["Ga", "8f", 0.2289, 0.1421, 0.2515], ["C", "4c", 0.25, 0.25, 0], ["C", "8f", 0.0837, 0.2508, 0.4998]], "relaxed_in": "r²SCAN", "before_relaxation": {"source": "a calculated one from the Open Quantum Materials Database", "space_group": "C2/c", "cell": {"a": 9.373, "b": 5.435, "c": 13.792, "beta": 103.83}, "sites": [["Sc", "8f", 0.0423, 0.0816, 0.8913], ["Mo", "8f", 0.1112, 0.4076, 0.0797], ["Mo", "8f", 0.2266, 0.4215, 0.4204], ["Ga", "4e", 0, 0.4559, 0.25], ["Ga", "8f", 0.2301, 0.1432, 0.2514], ["C", "4c", 0.25, 0.25, 0], ["C", "8f", 0.0837, 0.2507, 0.4998]]}}, "notes_on_the_results": {"notes": ["Through its 3 C, Sc shares edges with 1 Sc and 2 Mo, and corners with 1 Sc (Sc–C–Sc 180°) and 8 Mo. Through its 3 C, each Mo shares edges with 1 Sc and 2 Mo, and corners with 4 Sc and 5 Mo (Mo–C–Mo 94 to 180°). That count leaves out Ga.", "The formation energy is relative to hcp Sc (ferromagnetic in r²SCAN, unlike the real metal; the moments lower that metal by about 40 meV per Sc atom), bcc Mo, α-Ga and graphite.", "No lower state came from starting with parallel or opposed spins."]}, "run_times": {"relaxation_and_ground_state": ["The learned potential PET-MAD, first guess at the structure, which DFT may not use (24 atoms): 9 s on 4 vCPUs (AMD EPYC).", "r²SCAN single point, 13 runs: from 5 s (24 atoms, 96 k-points, light settings) to 95 s (24 atoms, 96 k-points, spin-polarised, light settings) on 16 vCPUs, summing to 7.3 min.", "r²SCAN relaxation (24 atoms, 120 k-points, 7 steps): 40 s on 16 vCPUs (Intel Xeon).", "r²SCAN single point with band energies (24 atoms, 144 k-points, bands at 215 k-points): 47 s on 16 vCPUs (Intel Xeon).", "Together these used 2.4 vCPU-hours."]}}